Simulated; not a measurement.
{"formula": "Cs5P2Br2", "space_group": "Cmce", "property": "refractive index and optical absorption", "method": {"name": "r²SCAN+rVV10 by independent particles, moved to HSE06's gap, without excitons, local fields, phonons or spin–orbit coupling", "program": "dft", "known_error": "We have no test on magnets, and in our tests on 54 other crystals with direct gaps over 1.2 eV, it missed the refractive index measured below the gap by 3% on average."}, "notes": ["The onsets share the error of HSE06's gap. We have no test on such magnets, and in our tests on 44 magnetic insulators of 3d metals HSE06 missed the measured gap by 0.7 eV on average.", "Coordinates of k are in the reciprocal axes of the conventional cell.", "The remaining notes are on the crystal's structure and ground state.", "r²SCAN+rVV10 can choose the wrong magnetic order, or give one to a crystal that really has none."], "caution": "Some of these results are doubtful; see the notes after them.", "structure": {"cell": {"a": 17.412, "b": 9.129, "c": 9.146}, "sites": [["Cs", "4a", 0, 0, 0], ["Cs", "16g", 0.1326, 0.1938, 0.3075], ["P", "8f", 0, 0.0837, 0.5835], ["Br", "8d", 0.2131, 0, 0]], "relaxed_in": "r²SCAN+rVV10", "starting_structure": "a calculated one from the Alexandria database"}, "values": {"refractive_index_at_long_wavelengths": 2.01, "electronic_permittivity": 4.05, "refractive_index_at_589_nm": 2.23, "refractive_index_at_589_nm_by_polarisation": {"along a": 2.02, "along b": 2.32, "along c": 2.34}, "birefringence_at_long_wavelengths": 0.157, "birefringence_at_589_nm": 0.313, "abbe_number": null, "onset_of_direct_absorption_at_1_per_μm_eV": 2.33, "onset_above_band_gap_eV": 1.73, "onset_of_direct_absorption_at_10_per_μm_eV": 2.77, "direct_absorption_at_589_nm_per_μm": 0, "efficiency_of_an_ideal_solar_cell_0.5_μm_thick_by_direct_absorption_percent": 2.4}, "ground_state": {"method": "r²SCAN+rVV10", "program": "dft", "energy_above_hull_meV_per_atom": 20, "magnetic_order": "ferromagnetic", "kind_of_order_is_decided_in_this_method": false}, "notes_on_the_results": {"notes": ["Every transition is moved up by 0.54 eV, which makes the least direct gap 0.75 eV, as in HSE06. The band gap in HSE06 is 0.60 eV, and without phonons nothing is absorbed between the two.", "The transition across r²SCAN+rVV10's least direct gap, at the zone-boundary point k = (0.5, 0.5, 0.5), is forbidden or nearly so: its Kane energy 2|p|²/m is under 0.01 eV. The first transition at that point whose mean Kane energy is 1 eV or more lies 1.67 eV higher.", "Direct absorption that is under 1 per μm, but can still matter in a thick piece, begins at the least direct gap of 0.75 eV.", "Some polarisation reaches 1 per μm at 2.29 eV, and at 2.59 eV all of them do, a spread of 0.31 eV. By axis, it is first reached at 2.59 eV along a, 2.32 eV along b and 2.29 eV along c.", "Up to 8 eV, the mean ε₂, smoothed by 0.1 eV, has peaks of 3.2 at 3.0 eV, 2.6 at 3.6 eV, 4.0 at 5.4 eV and 3.4 at 7.1 eV.", "The mean index rises by 0.2870 from 656 to 486 nm, for an Abbe number of 4.3, which doesn't count, since the crystal absorbs at or near those wavelengths.", "Sunlight (AM1.5G) offers 62.2 mA/cm² above the band gap of 0.60 eV, of which a film 500 nm thick on a mirror, with no reflection at its front, absorbs 9.3 by direct transitions. With only the radiative loss of a perfect absorber with that gap, a film's efficiency would be 2.4%. That is as uncertain as the absorption near the edge.", "The shift exceeds the gap that it corrects, so the strength of the absorption near the edge is uncertain. Where that absorption is strong, the index is uncertain too, even at long wavelengths. In a magnet one shift for all transitions is crude, and those within an ion's own shell, which colour many such crystals, are missing. Local fields, which are strong in a molecule or a molecular ion, would lower the index most along its bonds, and can halve the birefringence.", "The remaining notes are on the crystal's structure and ground state.", "The magnetic order is undecided, since a rougher run with opposed spins, which are slight within the atomic spheres, ended near or below parallel spins and wasn't followed up.", "In r²SCAN+rVV10, a gap as narrow as this crystal's is often half the real one, or less."]}, "run_times": {"this_property": ["HSE06 single point with band energies, 2 runs (18 atoms, 3×3×3 k-mesh, spin-polarised): 72 s (bands at 5 k-points) and 2.1 min (bands at 7 k-points) on 32 vCPUs (Intel Xeon).", "r²SCAN+rVV10 single point with independent-particle optics (18 atoms, 144 k-points, 36-point k-mesh for the optics, 191 bands, k·p interpolation between the k-points, spin-polarised): 1.8 min on 16 vCPUs (Intel Xeon).", "r²SCAN+rVV10 single point with independent-particle optics (18 atoms, 144 k-points, 1 k-point for the optics, 26 empty bands, spin-polarised): 2.0 min on 16 vCPUs (Intel Xeon).", "Together these used 2.8 vCPU-hours."]}}